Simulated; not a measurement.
{"formula": "Mg2ZrNi", "space_group": "P4mm", "property": "plasma frequency and Fermi velocity", "method": {"name": "r²SCAN", "program": "The DFT code and BoltzTraP2 26.3.1", "known_error": "In our tests on 28 metals, its plasma frequencies missed the measured ones by 13% in the median and were mostly too high, most of all in the magnets Fe and FeSn, at 1.7 and 2.6 times the measured."}, "notes": ["BoltzTraP2 interpolated the bands from 252 irreducible k-points. The sums over the Fermi surface are at 300 K, without spin–orbit coupling. The plasma frequency is Drude's, unscreened. All electrons are taken to have one mean free path λ, which isn't calculated. Correlations that make electrons heavier are left out.", "These are the figures of the magnetic order that is given, and can change much with that order."], "caution": "The crystal's structure or ground state is in some doubt; see the notes after the results.", "values": {"plasma_frequency_eV": 4.75, "rms_fermi_velocity_1e5_m_per_s": 5.02, "resistivity_times_mean_free_path_1e-16_ohm_m2": 11.8, "lowest_plasma_frequency_eV": 4.11, "highest_plasma_frequency_eV": 5.04, "resistivity_times_mean_free_path_along_best_axis_1e-16_ohm_m2": 10.9, "resistivity_times_mean_free_path_along_worst_axis_1e-16_ohm_m2": 14.3, "spin_polarisation_of_current_percent": -6}, "structure": {"cell": {"a": 3.108, "c": 7.824}, "sites": [["Mg", "1a", 0, 0, 0], ["Mg", "1b", 0.5, 0.5, 0.2941], ["Zr", "1a", 0, 0, 0.6006], ["Ni", "1b", 0.5, 0.5, 0.7961]], "relaxed_in": "r²SCAN", "starting_structure": "a calculated one from the Alexandria database"}, "ground_state": {"method": "r²SCAN", "program": "dft", "energy_above_hull_meV_per_atom": 109, "magnetic_order": "ferromagnetic", "kind_of_order_is_decided_in_this_method": false}, "notes_on_the_results": {"notes": ["The plasma frequency is 5.04 eV in the ab plane and 4.11 along c, with a root mean square of 4.75.", "The resistivity times λ is 10.9 × 10⁻¹⁶ Ω m² in the ab plane and 14.3 along c, with a harmonic mean of 11.8.", "The mean plasma frequency is 3.26 eV for the majority spin and 3.45 eV for the minority spin, which add in squares. In these sums the two spins have 0.32 and 0.33 states per eV and atom, with root-mean-square velocities of 4.90 and 5.13 × 10⁵ m/s. With one relaxation time, the current's spin polarisation is 6%, in favour of the minority spin.", "The remaining notes are on the crystal's structure and ground state.", "The magnetic order is undecided, since the lowest states are too close to rank with confidence. DFT often gives a metal weak moments that the real one lacks, so this one's may not be real."]}, "run_times": {"this_property": ["r²SCAN single point with band energies, 3 runs (4 atoms, 2,700 k-points, spin-polarised): from 11 s (bands at 105 k-points) to 16 s (bands at 320 k-points) on 16 vCPUs (AMD EPYC), summing to 41 s.", "BoltzTraP2, band interpolation and Boltzmann transport, 2 runs (4 atoms, 7 bands): 9 s (105 irreducible k-points) and 10 s (252 irreducible k-points) on 4 vCPUs (AMD EPYC).", "Together these used 12 vCPU-minutes."]}}